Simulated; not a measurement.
{"formula": "NaZnZr2F11", "space_group": "C2/m", "property": "Bader charges", "method": {"name": "r²SCAN, with Bader's analysis of the density", "program": "our DFT code", "known_error": "In our tests on over 100 crystals, our DFT code's and VASP's mean charges of an element differed by 0.01 e in the median, and by about 0.3 e at most, in perchlorates, where our DFT code's match a calculation with all the electrons."}, "notes": ["A Bader charge is not an oxidation state: in a salt it's usually smaller, and in an alloy it also counts how the atoms share the space.", "Our own script averages the atoms' charges, and gives any maximum of the density on a bond between two like atoms of a non-metal or metalloid to those atoms.", "The remaining notes are on the crystal's structure and ground state.", "The gap of a halide in r²SCAN is typically 25 to 35% too narrow, by our tests."], "structure": {"cell": {"a": 9.111, "b": 6.712, "c": 7.77, "beta": 116.36}, "sites": [["Na", "2a", 0, 0, 0], ["Zn", "2c", 0, 0, 0.5], ["Zr", "4i", 0.4935, 0, 0.764], ["F", "2d", 0, 0.5, 0.5], ["F", "4g", 0, 0.3277, 0], ["F", "4i", 0.2456, 0, 0.6506], ["F", "4i", 0.2673, 0, 0.1068], ["F", "8j", 0.0171, 0.2043, 0.3133]], "relaxed_in": "r²SCAN", "starting_structure": "a measured one from the Crystallography Open Database"}, "values": {"mean_charges_e": {"Na": 0.92, "Zn": 1.57, "Zr": 2.9, "F": -0.75}, "mean_basin_volumes_Å3": {"Na": 8.3, "Zn": 8.7, "Zr": 9.5, "F": 15.7}}, "ground_state": {"method": "r²SCAN", "program": "our DFT code", "energy_above_hull_meV_per_atom": 4, "magnetic_order": "none"}, "run_times": {"this_property": ["Our DFT code, r²SCAN single point with Bader charges (15 atoms, 192 k-points): 9 s on 16 vCPUs (AMD EPYC)."]}}